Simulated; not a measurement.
{"material": "amorphous Ta₅₄Si₁₈Hf₁₇Al₁₁ oxide", "family": "optical oxide films and glasses", "design": {"base": "Ta", "second": "Al", "second_percent": 11, "third": "Si", "third_percent": 18, "fourth": "Hf", "fourth_percent": 17}, "nominal_atomic_percent": {"Al": 3.42, "Hf": 5.29, "O": 68.9, "Si": 5.6, "Ta": 16.8}, "method": "One cell of this glass, which learned potentials quenched from the melt and DFT then relaxed. One cell's values scatter about the glass's. Springs kept the hot anions from pairing. So fast a quench leaves more disorder than a real glass has, and the composition may really crystallise or unmix. VASP then calculated the cells in r²SCAN+rVV10 at one k-point, without spin. A cell counts as relaxed if no force is over 0.15 eV/Å. A learned potential proposes how the ions follow a strain or a field, and directions in which it slides are pinned. That can leave one cell's modulus a fifth too high. The moduli are Voigt's averages, an upper bound. Neighbours are counted within 1.32 times the cation's usual distance to its three nearest anions, and their means are over the cations. The mean bond length averages each kind of bond's median. The formation energy is from the elements' crystals and molecules, whose runs had their own cutoff and k-meshes, with no correction. The electrons' responses are plain r²SCAN's. The spectrum is of independent electrons on a finer mesh, with the empty bands raised by HSE06's shift. Tauc's line is fitted where α is 30,000 to 200,000 per cm, and no gap is given where it ends well below the cells' lowest transitions. The index is at 633 nm, from ε∞ in a finite field, with that spectrum's dispersion.", "check_against_measurements": {"summary": "Against measurements on dense films and bulk glasses of oxides and oxynitrides, this method's mean error, and its root-mean-square error in a change, were: density 1% low and 5% (45 cases); Young's modulus 18% low and 21% (29 cases); index 1% high and 3% (34 cases); dielectric constant κ 3% low and 37% (76 cases); Tauc gap 13% low and 23% (31 cases, and 1 with no value). Over amorphous materials of all sorts, they were 1% high and 2% for 50 bond lengths, and 1% high and 13% for 53 coordination numbers. No formation energy or thermal conductivity was compared.", "properties": {"density": {"bar": "met", "least_change_taken_as_resolved": "12%"}, "Young's modulus": {"bar": "missed, with an error in a change of 21% (23% among films), against a bar of 11% and 64% for predicting no change", "least_change_taken_as_resolved": "26%"}, "refractive index": {"bar": "missed, with an error in a change of 4.1% among films, against a bar of 3.5% and 19% for predicting no change", "least_change_taken_as_resolved": "7%"}, "dielectric constant κ": {"bar": "missed, with an error in a change of 37% (45% among films), against a bar of 15% and 90% for predicting no change", "least_change_taken_as_resolved": "57%"}, "Tauc gap": {"bar": "missed, with an error in a change of 23%, against a bar of 9% and 39% for predicting no change", "least_change_taken_as_resolved": "26%"}, "mean bond length": {"bar": "missed, with an error in a change of 2.7% among films, against a bar of 2% and 22% for predicting no change", "least_change_taken_as_resolved": "4%"}, "mean coordination number": {"bar": "missed, with an error in a change of 13% (15% among films), against a bar of 10% and 69% for predicting no change", "least_change_taken_as_resolved": "17%"}}}, "atoms_in_the_cell": {"Al": 3, "Hf": 6, "O": 71, "Si": 6, "Ta": 17}, "density_g_per_cm3": 6.774, "youngs_modulus_gpa": 103.919, "mean_coordination": 5.281, "mean_bond_length_angstrom": 1.921, "formation_energy_ev_per_atom": -3.123, "static_dielectric_constant": 15.787, "refractive_index": 1.972, "tauc_gap_ev": 4.725, "bulk_modulus_gpa": 78.922, "shear_modulus_gpa": 40.576, "electronic_dielectric_constant": 3.756, "hse06_gap_between_levels_at_gamma_ev": 4.635, "failures": [], "structure_from_the_learned_potential": {"cubic_cell_side_angstrom": 11.378, "positions_angstrom": {"Al": [[6.98, 1.697, 1.164], [6.74, 7.632, 11.135], [4.762, 5.104, 4.198]], "Hf": [[8.424, 9.89, 1.842], [9.159, 5.709, 7.459], [2.01, 1.524, 7.277], [2.3, 3.73, 9.541], [8.862, 6.9, 2.245], [0.261, 5.186, 1.72]], "O": [[0.805, 10.646, 9.925], [4.427, 5.01, 7.65], [5.456, 7.438, 0.922], [8.077, 8.115, 0.769], [4.125, 1.644, 6.796], [6.622, 1.029, 11.007], [8.549, 1.218, 1.908], [11.019, 6.232, 6.782], [6.18, 1.101, 2.681], [8.32, 3.338, 3.576], [8.406, 10.809, 3.735], [9.178, 1.372, 5.355], [6.571, 9.008, 10.039], [2.402, 1.939, 2.654], [1.66, 1.888, 5.359], [6.447, 10.171, 1.612], [10.191, 8.77, 2.046], [6.779, 9.182, 5.349], [9.821, 10.911, 0.59], [9.421, 10.357, 6.352], [5.296, 10.224, 7.21], [8.654, 7.564, 6.511], [10.809, 8.311, 10.806], [2.3, 3.571, 7.318], [8.845, 4.978, 5.596], [10.666, 3.415, 1.322], [9.944, 6.121, 0.683], [4.291, 2.218, 0.233], [1.309, 4.201, 3.043], [3.723, 8.774, 5.547], [3.909, 5.994, 2.943], [9.854, 1.968, 10.612], [4.218, 9.103, 2.815], [5.869, 3.184, 9.359], [3.691, 5.279, 10.189], [2.635, 7.436, 0.616], [1.313, 8.649, 6.559], [1.905, 3.307, 0.108], [5.549, 7.746, 7.782], [10.543, 8.561, 4.557], [7.382, 5.683, 2.461], [0.794, 2.41, 8.948], [9.89, 6.325, 9.329], [6.495, 6.153, 10.263], [2.693, 10.974, 6.475], [4.285, 11.329, 4.201], [7.043, 3.405, 1.211], [4.722, 11.119, 9.568], [0.747, 6.006, 11.117], [10.769, 3.405, 4.714], [8.911, 1.046, 7.993], [5.804, 3.916, 3.547], [11.087, 1.32, 2.943], [5.498, 6.472, 5.091], [3.652, 11.374, 1.174], [7.228, 5.192, 7.852], [3.841, 8.189, 9.727], [8.169, 8.345, 3.433], [3.29, 2.002, 9.184], [0.892, 6.981, 2.686], [1.387, 7.883, 9.084], [11.196, 1.003, 7.169], [6.53, 0.929, 5.331], [1.643, 9.707, 4.231], [10.038, 5.407, 3.193], [3.714, 4.171, 5.177], [9.756, 3.799, 8.195], [1.178, 9.662, 1.528], [0.746, 0.872, 0.591], [2.517, 6.133, 6.366], [1.642, 5.528, 8.798]], "Si": [[2.299, 9.586, 5.698], [9.694, 0.526, 6.663], [10.631, 6.708, 10.679], [3.244, 4.674, 6.585], [9.514, 4.321, 4.342], [7.066, 4.126, 2.628]], "Ta": [[2.485, 1.656, 0.895], [4.845, 0.226, 5.976], [0.855, 2.543, 3.851], [5.12, 9.334, 9.001], [3.972, 7.488, 1.91], [10.358, 1.606, 1.111], [4.898, 10.883, 2.431], [5.422, 8.081, 5.957], [5.809, 5.027, 8.954], [2.504, 6.806, 10.19], [0.436, 8.712, 3.076], [7.864, 1.186, 4.013], [10.27, 2.18, 8.799], [1.169, 6.95, 7.398], [5.078, 1.58, 10.07], [0.069, 9.991, 11.378], [8.792, 8.892, 5.275]]}}, "structure_relaxed_by_dft": {"cubic_cell_side_angstrom": 11.069, "positions_angstrom": {"Al": [[6.098, 1.815, 0.801], [6.419, 7.213, 0.18], [4.763, 4.897, 4.24]], "Hf": [[8.259, 9.783, 1.472], [8.73, 5.827, 7.281], [1.578, 1.072, 7.484], [1.959, 3.74, 9.361], [8.911, 6.817, 2.302], [0.665, 4.967, 1.525]], "O": [[1.016, 10.654, 9.071], [3.976, 5.102, 7.211], [5.053, 6.972, 1.247], [7.927, 7.881, 0.803], [4.945, 1.06, 7.327], [6.297, 0.983, 10.318], [8.501, 0.852, 1.7], [10.502, 6.721, 6.669], [6.033, 1.076, 2.457], [8.272, 3.295, 3.348], [8.196, 10.34, 3.574], [9.073, 1.295, 4.987], [6.112, 8.699, 10.249], [2.447, 1.754, 2.549], [1.533, 1.624, 5.492], [6.238, 9.683, 1.801], [9.865, 8.775, 2.144], [6.451, 9.381, 5.184], [9.71, 10.324, 11.015], [8.806, 10.192, 6.457], [5.572, 9.596, 7.46], [7.709, 7.612, 6.466], [0.337, 7.901, 10.137], [2.543, 2.98, 7.412], [8.716, 4.974, 5.438], [10.417, 3.408, 1.139], [10.204, 6.341, 0.799], [4.455, 2.322, 0.365], [1.417, 4.021, 3.051], [4.104, 8.911, 5.568], [3.59, 5.828, 3.324], [9.252, 1.902, 10.324], [3.709, 8.827, 2.726], [5.265, 3.303, 8.944], [3.428, 5.283, 9.757], [2.156, 6.336, 0.772], [1.727, 8.026, 5.567], [1.898, 3.462, 0.367], [5.037, 7.265, 7.964], [10.301, 8.785, 4.569], [7.514, 5.546, 1.835], [0.474, 2.488, 8.851], [9.271, 6.524, 9.206], [6.181, 5.922, 10.116], [2.563, 10.547, 6.659], [4.268, 0.017, 4.268], [7.127, 3.154, 0.992], [4.142, 10.675, 9.395], [0.549, 5.323, 10.305], [10.607, 3.259, 4.691], [8.235, 1.513, 7.547], [5.816, 4.064, 3.188], [10.887, 1.269, 2.795], [5.419, 6.32, 5.154], [3.665, 11.027, 1.046], [6.82, 5.251, 7.521], [3.352, 8.109, 10.273], [7.886, 7.635, 3.775], [2.869, 1.792, 9.555], [1.205, 7.237, 2.9], [2.176, 7.672, 8.065], [10.576, 1.022, 7.187], [6.558, 0.894, 5.093], [1.755, 10.026, 4.142], [10.045, 5.299, 3.126], [3.933, 3.61, 5.087], [9.354, 4.089, 8.143], [1.167, 9.52, 1.302], [0.796, 0.864, 0.305], [1.823, 5.02, 5.726], [1.43, 5.383, 8.227]], "Si": [[2.532, 9.429, 5.472], [9.129, 0.674, 6.476], [10.422, 6.524, 10.278], [3.071, 4.106, 6.328], [9.44, 4.239, 4.231], [7.106, 4.074, 2.281]], "Ta": [[2.694, 1.704, 0.733], [5.221, 10.844, 5.914], [1.018, 2.337, 3.854], [4.716, 8.935, 9.143], [3.422, 7.073, 2.039], [10.175, 1.619, 0.97], [4.682, 10.454, 2.478], [5.717, 7.778, 6.213], [5.345, 5.17, 8.626], [2.163, 6.706, 9.73], [0.568, 8.914, 3.089], [7.738, 1.154, 3.641], [9.641, 2.359, 8.578], [1.254, 6.563, 6.682], [4.838, 1.447, 9.228], [0.413, 9.91, 10.646], [8.473, 8.868, 5.062]]}}, "run_times": ["melt and quench on the learned potential PET-MAD-S 1.6 (with VASP's single points, to correct its pressure), 6 runs (96 to 103 atoms): 2,695 to 3,389 s each on 4 vCPUs (Intel Xeon).", "r²SCAN+rVV10 relaxation in VASP, 6 runs (96 to 103 atoms): 419 to 5,848 s each on 16 vCPUs (AMD EPYC, Intel Xeon).", "r²SCAN response to a field in VASP, 4 runs (96 to 103 atoms): 1,273 to 2,277 s each on 16 vCPUs (AMD EPYC, Intel Xeon).", "r²SCAN+rVV10 force constants in VASP, 4 runs (96 to 103 atoms): 698 to 986 s each on 16 vCPUs (AMD EPYC).", "r²SCAN+rVV10 elastic constants in VASP, 6 runs (96 to 103 atoms): 883 to 1,792 s each on 16 vCPUs (AMD EPYC, Intel Xeon).", "HSE06 levels in VASP, 4 runs (96 to 103 atoms): 218 to 324 s each on 16 vCPUs (AMD EPYC, Intel Xeon).", "r²SCAN optical spectrum in VASP, 4 runs (96 to 103 atoms): 579 to 1,007 s each on 16 vCPUs (AMD EPYC, Intel Xeon)."]}